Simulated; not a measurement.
{"formula": "FeCo5", "space_group": "P-62m", "property": "magnetic moments under pressure", "method": {"name": "r²SCAN, from cells of slightly less and more volume with the shape and atoms relaxed, at 0 K", "program": "dft", "known_error": "In our tests of r²SCAN on three strongly magnetic metals, the net moment's fall with pressure was within 12% of the measured one in two of them, but three times too small in YFe₂, and in 29 crystals whose d ln m/d ln V was 1 or more, another meta-GGA found no magnetic order in half, and typically differed by a factor of two in the rest."}, "notes": ["The remaining notes are on the crystal's structure and ground state.", "r²SCAN puts the magnetic metals Cr, Fe and Co too low in energy beside many of their compounds, so one that has been made can seem unstable, most of all where that element is among its competing phases.", "r²SCAN can give a metal moments that are too large, or that the real one lacks, and can choose the wrong order."], "caution": "Some of these results are doubtful; see the notes after them.", "values": {"log_moment_slope_with_log_volume": 0.53, "hydrostatic_bulk_modulus_GPa": 215}, "structure": {"cell": {"a": 4.285, "c": 4.097}, "sites": [["Fe", "1a", 0, 0, 0], ["Co", "2c", "1/3", "2/3", 0], ["Co", "3g", 0.3371, 0, 0.5]], "relaxed_in": "r²SCAN", "starting_structure": "a calculated one from the Alexandria database"}, "ground_state": {"method": "r²SCAN", "program": "dft", "energy_above_hull_meV_per_atom": 131, "magnetic_order": "ferromagnetic"}, "notes_on_the_results": {"notes": ["With 2% less and more volume (steps of 0.02 in ln V), and the shape and atoms relaxed, in the same magnetic order, the pressure changes by +4.47 and −4.12 GPa, which is a bulk modulus of 215 GPa. Each 1% of volume changes a by 0.28% and c by 0.44%.", "The integral of the spin density's size, which is 2.22 μB per atom, changes by −1.10% when squeezed and by +1.00% when stretched, so d ln m/d ln V is 0.53. The net moment changes by −0.103 and +0.087 μB per formula unit.", "Its elastic constants didn't settle whether the structure is mechanically stable, and these results are for it with its symmetry kept.", "The remaining notes are on the crystal's structure and ground state.", "Another structure of this formula, one from Alexandria in space group Cmmm, lies 72 meV per atom below the crystal."]}, "run_times": {"this_property": ["r²SCAN relaxation in a fixed cell, 7 runs (6 atoms, 12×12×12 k-mesh, spin-polarised): from 12 s (3 steps) to 26 s (1 step) on 16 vCPUs, summing to 2.4 min."]}}